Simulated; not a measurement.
{"formula": "Ca2BiH", "space_group": "P4/nmm", "property": "lattice thermal conductivity", "of": {"temperature_K": 600}, "method": {"name": "the phonons' Boltzmann equation with three-phonon, four-phonon and isotope scattering, and wave-like tunnelling between branches, on forces from r²SCAN", "program": "The DFT code, phono3py 4.13 and FourPhonon 1.3, with our own scripts for the force constants", "known_error": "In our tests near 300 K, some in PBEsol, crystals that were too anharmonic for this method or had imaginary modes came out at 0.3 to 4 times the measured value."}, "notes": ["The crystal is taken as perfectly ordered, and any mixing of its elements on one kind of site, as in a solid solution, would usually lower the conductivity, and greatly if their masses differ widely.", "An element's sites are numbered in the order in which the structure lists them.", "Wavevectors q are in the reciprocal axes of the conventional cell.", "The vibrations are calculated without spin–orbit coupling, which can shift them with such heavy atoms.", "The remaining notes are on the crystal's structure and ground state.", "Without spin–orbit coupling, the gap in r²SCAN of a compound of Pb, Bi or Po can be far wider than the real one, as it is in PbTe and Bi₂Te₃.", "With spin–orbit coupling a gap in r²SCAN is usually too narrow, so it needn't be nearer the real one than the gap without."], "caution": "Some of these results are doubtful; see the notes after them.", "values": {"conductivity_W_per_m_K": null}, "structure": {"origin_choice": 2, "cell": {"a": 4.656, "c": 8.762}, "sites": [["Ca", "2a", 0.75, 0.25, 0], ["Ca", "2c", 0.25, 0.25, 0.3477], ["Bi", "2c", 0.25, 0.25, 0.7204], ["H", "2c", 0.25, 0.25, 0.0848]], "relaxed_in": "r²SCAN", "starting_structure": "a calculated one, made by putting other elements into a structure from the Materials Project or the Crystallography Open Database and relaxing it with the learned potential PET-OMat"}, "ground_state": {"method": "r²SCAN", "program": "dft", "energy_above_hull_meV_per_atom": 0, "magnetic_order": "none"}, "notes_on_the_results": {"notes": ["The conductivity isn't settled, since the calculation gives its phonons a mean width of 9.2% of their frequencies, which is too wide for the method, whose limit is 8%. That width may be the method's error, since the crystal has stiff bonds, with phonons up to 1021 cm⁻¹, and where such bonds swing, as in a molecular ion, this method can overstate four-phonon scattering. Without four-phonon scattering, whose calculated rates are unsure once they are so high, the mean width would be 4.2%. The fitted force constants give no imaginary phonon.", "The solution itself came to 1.59 W/(m K), as a mean over directions. That and the figures below may be far off, and count as no values. In our tests, crystals that were too anharmonic mostly came out at 0.4 to 0.9 times their measured conductivities, but CuI at 4 times. The force constants were fitted to the forces in 90 randomly displaced supercells, with Born charges found by perturbation theory with r²SCAN.", "By direction, the solution came to 1.74 W/(m K) in the plane of a and b, and 1.30 along c.", "The heat capacity is 1.62 MJ/(m³ K). In displacements as large as classical thermal motion's, the cubic forces are 27% of the harmonic ones. The strongest bonds set that figure, which says little of a loosely held atom. Over all the modes, most of which carry little heat, the phonons' widths are on average 9.2% of their frequencies, and would be 4.2% without four-phonon scattering. Four-phonon collisions make 13% of the scattering of those that carry the heat.", "Half of the heat is carried by phonons below 49 cm⁻¹, and nine tenths below 191, in a spectrum that reaches 1021 and whose widest gap runs from 257 to 690. Half is carried by free paths of over 8.1 nm, in modes that hold 1.9% of the heat capacity. Half is carried by phonons that are faster than 2.1 km/s, and half by those that live longer than 4.0 ps. These medians follow whichever modes still carry the heat, so more scattering can raise them.", "By frequency, in steps of 25 cm⁻¹ from zero, the shares of the heat are 21, 32, 18, 2, 4, 5, 7, 3 and 4%, with 5% above 225. By branch, counted from the lowest at each wavevector, the first 6 carry 21, 20, 20, 6, 4 and 1%, and the other 18 together 28%.", "These are the 8 modes with the largest shares of the heat on this mesh of 1,183 wavevectors, each with its number of equivalent wavevectors, its frequency, speed and lifetime, and their joint share: branch 3 at q = (1/13, 0, 1/7), ×8, 30 cm⁻¹, 3.7 km/s, 20 ps, 4.6%; branch 3 at q = (1/13, 0, 0), ×4, 21 cm⁻¹, 3.7 km/s, 30 ps, 4.0%; branch 2 at q = (1/13, 0, 1/7), ×8, 21 cm⁻¹, 2.6 km/s, 19 ps, 2.1%; branch 1 at q = (1/13, 0, 0), ×4, 12 cm⁻¹, 2.1 km/s, 46 ps, 2.0%; branch 1 at q = (1/13, 0, 1/7), ×8, 20 cm⁻¹, 2.5 km/s, 19 ps, 2.0%; branch 3 at q = (0, 0, 1/7), ×2, 25 cm⁻¹, 4.4 km/s, 19 ps, 1.7%; branch 3 at q = (1/13, 1/13, 1/7), ×8, 36 cm⁻¹, 3.5 km/s, 9.4 ps, 1.7%; branch 1 at q = (1/13, 1/13, 1/7), ×8, 21 cm⁻¹, 2.0 km/s, 25 ps, 1.6%. The modes nearest Γ also stand for the longer waves that the mesh misses, so their shares, and those of the lowest frequencies, depend on the mesh.", "It would be 16% higher without four-phonon scattering, the same with one isotope of each element, and 1% lower by relaxation times, which treat every collision as resisting the flow. Tunnelling between modes gives 11% of it, or 0.17 W/(m K), which is left out of the shares of the heat above. Our own correction for the longest sound waves, which phono3py's mesh samples poorly, gives 9% of the conductivity. In grains of 100 nm, whose walls scatter every phonon, it is 1.33 W/(m K), or 84% as much. That includes 0.17 W/(m K) of tunnelling, which was calculated again with the walls' scattering added to the modes' widths. Of the heat in those grains, tunnelling aside, half is carried below 57 cm⁻¹ and nine tenths below 204, and the lowest three branches carry 54%. With tunnelling, the conductivity within such a grain is 1.49 W/(m K) along a, 1.49 along b and 1.00 along c. Tunnelling isn't calculated again for the mean values without four-phonon scattering and with one isotope of each element, but is held at 0.17 W/(m K).", "By the fitted force constants, the lowest optical mode at Γ is 53 cm⁻¹, moving the atoms mostly perpendicular to c, with 92% of its kinetic energy on Bi; and the lowest mode of the waves that double the cell, at Z, is 34 cm⁻¹, moving the atoms mostly perpendicular to c, with 77% of its kinetic energy on Bi and 22% on Ca (14% on Ca1). Under 40 cm⁻¹ the fit can be off by tens of cm⁻¹, and can hide a weak instability. A mode can be low because its atoms are heavy, so these shares needn't show which atom is held most loosely.", "At 600 K its phonons are strongly damped. Heat then also shifts their frequencies, which is left out, and can change the value by a third or more. The widths and the four-phonon share may be too high, and the conductivity too low, since the crystal has stiff bonds, with phonons up to 1021 cm⁻¹, and where such bonds swing, as in a molecular ion, this method can overstate four-phonon scattering. Hydrogen's zero-point motion is large, and its effect on the force constants is left out. In our test, r²SCAN gave LiH 1.5 times its measured conductivity, and NaH 3 times a pressed pellet's.", "A separate calculation of its harmonic spectrum, by frozen waves, found no imaginary mode at its own wavevectors."]}, "run_times": {"this_property": ["Drawing of randomly displaced supercells: 1 s on 4 vCPUs (AMD EPYC).", "r²SCAN single point, 52 runs: from 7 s (40 atoms, 2×2×2 k-mesh) to 54 s (40 atoms, 3×3×3 k-mesh) on 16 vCPUs, summing to 14 min.", "r²SCAN single point, 42 runs: from 18 s (24 atoms, 12 k-points) to 50 s (40 atoms, 6 k-points) on 4 vCPUs (Intel Xeon), summing to 21 min.", "r²SCAN DFPT permittivity and Born charges with their ground state (8 atoms, 72 k-points, further k-points of its own for the field's response): 67 s on 4 vCPUs (Intel Xeon).", "phono3py and FourPhonon, phonon Boltzmann transport with three-phonon scattering and randomly sampled four-phonon processes, after a fit of force constants to given forces (8 atoms, 1,183 three-phonon q-points): 2.5 min on 16 vCPUs (AMD EPYC).", "Together these used 6.0 vCPU-hours."]}}